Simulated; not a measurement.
{"material": "amorphous B₆₆Si₂₈O₆ at 2.515 g/cm³", "family": "covalent amorphous films", "design": {"base": "B", "second": "Si", "second_percent": 28, "third": "O", "third_percent": 6, "fourth": null, "fourth_percent": 0, "packing": 104}, "nominal_atomic_percent": {"B": 66.0, "O": 6.0, "Si": 28.0}, "method": "One cell of this glass, which learned potentials quenched from the melt and DFT then relaxed. One cell's values scatter about the glass's. Springs hindered gas molecules from forming while it was hot, and where there is Si they also hinder any O from bonding to C or H. The density is an input. So fast a quench leaves far more dangling bonds than a real film has, and the composition may really crystallise or unmix. VASP then calculated the cells in r²SCAN+rVV10 at one k-point, without spin. A cell counts as relaxed if no force is over 0.15 eV/Å. A learned potential proposes how the ions follow a strain or a field, and directions in which it slides are pinned. That can leave one cell's modulus a fifth too high. The moduli are Voigt's averages, an upper bound. Neighbours are counted within 0.4 Å of the sum of their covalent radii but not across four-membered rings, and their means are over the atoms other than hydrogen. The mean bond length averages each kind of bond's median, and leaves out bonds to hydrogen. The formation energy is from the elements' crystals and molecules, whose runs had their own cutoff and k-meshes, with no correction. The electrons' responses are plain r²SCAN's. The spectrum is of independent electrons on a finer mesh, with the empty bands raised by HSE06's shift. The index is at 633 nm, from ε∞ in a finite field, with that spectrum's dispersion. A defect's absorption can pull a cell's index below √ε∞.", "check_against_measurements": {"summary": "Against measurements on deposited films, at their measured densities, this method's mean error, and its root-mean-square error in a change, were: Young's modulus 15% high and 31% (9 cases, and 4 with no value); index 31% high and 76% (10 cases, and 7 with no value); dielectric constant κ 4% low and 23% (13 cases, and 1 with no value). Over amorphous materials of all sorts, they were 1% high and 2% for 50 bond lengths, and 1% high and 13% for 53 coordination numbers. The index did no better than predicting no change. No formation energy or thermal conductivity was compared.", "properties": {"Young's modulus": {"bar": "missed, with an error in a change of 31%, against a bar of 22% and 143% for predicting no change", "least_change_taken_as_resolved": "37%"}, "dielectric constant κ": {"bar": "missed, with an error in a change of 23%, against a bar of 15% and 40% for predicting no change", "least_change_taken_as_resolved": "27%"}, "mean bond length": {"bar": "missed, with an error in a change of 2.7% among films, against a bar of 2% and 22% for predicting no change", "least_change_taken_as_resolved": "4%"}, "mean coordination number": {"bar": "missed, with an error in a change of 13% (15% among films), against a bar of 10% and 69% for predicting no change", "least_change_taken_as_resolved": "17%"}}, "failed": {"refractive index": "an error in a change of 76%, against a bar of 3.5% and 18% for predicting no change"}}, "atoms_in_the_cell": {"B": 66, "O": 6, "Si": 28}, "density_g_per_cm3": 2.515, "youngs_modulus_gpa": 217.164, "mean_coordination": 5.0, "mean_bond_length_angstrom": 1.891, "formation_energy_ev_per_atom": 0.038, "pressure_gpa": 1.44, "bulk_modulus_gpa": 137.489, "shear_modulus_gpa": 87.796, "hse06_gap_between_levels_at_gamma_ev": 0.442, "failures": ["It gave no response to a field. The electrons didn't reach self-consistency."], "structure_from_the_learned_potential": {"cubic_cell_side_angstrom": 10.176, "positions_angstrom": {"B": [[6.375, 2.394, 3.331], [5.292, 8.12, 5.321], [3.437, 5.335, 8.356], [1.578, 7.142, 9.838], [0.101, 4.906, 1.602], [2.179, 1.791, 3.558], [10.034, 5.336, 7.668], [8.927, 8.344, 8.928], [7.064, 0.979, 8.596], [4.128, 8.117, 2.677], [9.803, 3.836, 0.031], [7.884, 8.44, 7.575], [3.766, 4.062, 7.185], [6.972, 8.075, 2.986], [1.358, 0.692, 7.111], [8.314, 9.247, 0.174], [2.837, 0.458, 8.05], [0.769, 6.252, 4.256], [7.17, 4.009, 3.638], [1.934, 7.979, 6.911], [6.464, 9.443, 8.174], [5.435, 2.215, 1.891], [1.358, 2.194, 1.879], [6.917, 3.002, 1.682], [5.619, 7.461, 2.016], [5.582, 9.115, 2.621], [1.336, 8.861, 0.261], [4.563, 9.094, 4.073], [8.837, 0.921, 8.244], [5.401, 3.284, 0.532], [1.321, 3.512, 4.271], [1.503, 0.926, 8.944], [0.547, 7.889, 1.787], [4.594, 2.564, 3.43], [5.327, 6.47, 4.731], [6.755, 9.989, 9.862], [8.257, 0.775, 9.882], [6.305, 9.138, 4.212], [4.615, 6.45, 3.081], [7.232, 8.332, 9.321], [5.691, 3.412, 4.483], [9.555, 6.573, 1.544], [0.989, 0.662, 2.666], [8.567, 3.895, 4.634], [0.489, 3.59, 2.651], [9.379, 9.474, 7.633], [6.356, 6.479, 3.307], [2.173, 3.332, 2.819], [1.404, 9.322, 1.955], [9.895, 2.027, 2.438], [9.531, 9.908, 9.319], [3.213, 8.776, 7.939], [6.791, 7.48, 4.639], [0.291, 3.894, 8.526], [3.948, 7.482, 4.316], [9.012, 5.376, 0.423], [0.754, 6.272, 2.548], [9.798, 2.978, 4.017], [3.704, 3.963, 2.821], [8.988, 4.793, 8.908], [0.124, 9.198, 3.063], [2.788, 8.254, 9.576], [0.656, 9.19, 6.686], [2.518, 7.07, 8.342], [2.41, 9.677, 6.6], [1.48, 4.98, 5.212]], "O": [[0.742, 10.027, 9.704], [3.867, 0.287, 0.765], [7.005, 5.288, 2.829], [4.691, 1.222, 6.11], [4.004, 5.26, 2.644], [3.566, 1.536, 3.894]], "Si": [[0.116, 8.28, 4.926], [4.059, 1.998, 7.478], [5.478, 0.37, 1.195], [3.239, 9.016, 1.139], [0.065, 2.147, 7.712], [6.098, 6.938, 0.132], [9.971, 6.733, 9.111], [7.199, 0.742, 4.451], [7.094, 4.998, 1.103], [8.648, 2.299, 0.914], [3.497, 4.227, 10.08], [7.192, 3.421, 5.942], [1.784, 4.994, 7.231], [8.281, 7.384, 5.883], [5.928, 2.644, 8.831], [7.649, 0.217, 6.77], [7.006, 4.565, 7.987], [2.316, 6.95, 5.26], [3.721, 0.288, 5.145], [1.641, 2.679, 10.026], [5.048, 8.365, 7.314], [8.646, 8.418, 1.959], [0.802, 1.794, 5.352], [5.028, 4.711, 5.724], [5.224, 6.226, 8.314], [2.011, 5.753, 1.031], [9.45, 0.763, 3.963], [9.501, 5.365, 5.679]]}}, "structure_relaxed_by_dft": {"cubic_cell_side_angstrom": 10.176, "positions_angstrom": {"B": [[6.428, 2.433, 3.228], [5.238, 8.092, 5.281], [3.478, 5.182, 8.251], [1.734, 7.1, 9.93], [0.063, 4.942, 1.747], [2.189, 1.847, 3.636], [10.134, 5.272, 7.729], [8.959, 8.273, 8.948], [7.083, 0.937, 8.569], [4.13, 8.184, 2.62], [9.74, 3.705, 10.155], [7.925, 8.378, 7.568], [3.737, 3.978, 7.018], [6.954, 8.044, 2.967], [1.375, 0.554, 7.226], [8.296, 9.215, 0.163], [2.866, 0.381, 8.064], [0.767, 6.281, 4.214], [7.257, 3.957, 3.639], [1.937, 7.911, 6.99], [6.486, 9.376, 8.154], [5.439, 2.367, 1.874], [1.337, 2.214, 1.872], [7.0, 3.132, 1.655], [5.618, 7.47, 1.948], [5.602, 9.137, 2.577], [1.314, 8.797, 0.325], [4.555, 9.133, 4.026], [8.853, 0.855, 8.241], [5.18, 3.106, 0.421], [1.332, 3.523, 4.316], [1.506, 0.894, 8.962], [0.495, 7.97, 1.83], [4.584, 2.838, 3.642], [5.194, 6.412, 4.611], [6.741, 9.967, 9.852], [8.264, 0.736, 9.878], [6.294, 9.112, 4.191], [4.54, 6.528, 2.963], [7.241, 8.276, 9.324], [5.958, 3.141, 4.662], [9.607, 6.61, 1.491], [1.016, 0.687, 2.717], [8.635, 3.886, 4.693], [0.451, 3.589, 2.677], [9.417, 9.396, 7.653], [6.29, 6.456, 3.263], [2.132, 3.364, 2.827], [1.393, 9.393, 1.997], [9.873, 2.029, 2.45], [9.538, 9.853, 9.326], [3.27, 8.765, 7.949], [6.731, 7.431, 4.621], [0.182, 3.797, 8.535], [3.9, 7.54, 4.24], [9.174, 5.361, 0.442], [0.771, 6.334, 2.506], [9.805, 2.954, 4.056], [3.6, 4.087, 2.899], [8.954, 4.767, 8.949], [0.079, 9.218, 3.085], [2.857, 8.291, 9.61], [0.671, 9.132, 6.69], [2.613, 7.146, 8.391], [2.43, 9.634, 6.571], [1.492, 5.072, 5.187]], "O": [[0.745, 9.981, 9.76], [3.845, 0.414, 0.842], [7.04, 5.295, 2.901], [4.724, 1.131, 6.128], [3.744, 5.432, 2.443], [3.606, 1.687, 3.968]], "Si": [[0.028, 8.337, 4.924], [4.06, 1.97, 7.449], [5.483, 0.437, 1.202], [3.228, 9.128, 1.145], [0.078, 2.064, 7.684], [6.124, 6.861, 0.111], [10.058, 6.674, 9.212], [7.179, 0.703, 4.511], [7.258, 5.045, 1.147], [8.631, 2.253, 0.909], [3.383, 4.121, 9.981], [7.205, 3.708, 6.005], [1.804, 5.597, 7.195], [8.251, 7.311, 5.858], [5.937, 2.586, 8.763], [7.68, 0.138, 6.79], [7.022, 4.612, 8.116], [2.245, 7.122, 5.182], [3.713, 0.308, 5.111], [1.567, 2.615, 10.05], [5.077, 8.332, 7.28], [8.621, 8.461, 1.96], [0.817, 1.761, 5.37], [4.661, 4.523, 5.29], [5.23, 6.188, 8.265], [2.266, 5.705, 1.161], [9.427, 0.8, 3.961], [9.524, 5.352, 5.75]]}}, "run_times": ["melt and quenches on learned NEPs in LAMMPS, and an anneal on PET-MAD-S 1.6, 6 runs (100 atoms): 10,246 to 10,727 s each on 4 vCPUs (AMD EPYC).", "r²SCAN+rVV10 relaxation in VASP, 6 runs (100 atoms): 553 to 1,417 s each on 16 vCPUs (AMD EPYC, Intel Xeon).", "r²SCAN response to a field in VASP, 2 runs (100 atoms): 1,108 to 1,436 s each on 16 vCPUs (AMD EPYC).", "r²SCAN+rVV10 force constants in VASP, with no result: 308 s on 16 vCPUs (Intel Xeon).", "r²SCAN+rVV10 elastic constants in VASP, with no result: 436 s on 16 vCPUs (AMD EPYC).", "HSE06 levels in VASP, 4 runs (100 atoms): 68 to 103 s each on 16 vCPUs (AMD EPYC, Intel Xeon).", "r²SCAN optical spectrum in VASP, 4 runs (100 atoms): 240 to 465 s each on 16 vCPUs (AMD EPYC, Intel Xeon).", "r²SCAN response to a field in VASP, with no result, 2 runs: 2,424 to 3,816 s each on 16 vCPUs (AMD EPYC, Intel Xeon).", "r²SCAN+rVV10 elastic constants in VASP, 5 runs (100 atoms): 941 to 1,519 s each on 16 vCPUs (AMD EPYC).", "r²SCAN+rVV10 force constants in VASP (100 atoms): 391 s on 16 vCPUs (Intel Xeon)."]}